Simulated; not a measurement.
{"formula": "TiIrSb", "space_group": "F-43m", "property": "lattice thermal conductivity", "of": {"temperature_K": 300}, "method": {"name": "the phonons' Boltzmann equation with three-phonon, four-phonon and isotope scattering, and wave-like tunnelling between branches, on forces from r²SCAN", "program": "The DFT code, phono3py 4.13 and FourPhonon 1.3, with our own scripts for the force constants", "known_error": "In our test of r²SCAN near 300 K on 44 crystals that are bonded in three dimensions, it lay typically 13% above single crystals' measured values and 50% above polycrystals', and one in ten was off by a factor of 2."}, "notes": ["The crystal is taken as perfectly ordered, and any mixing of its elements on one kind of site, as in a solid solution, would usually lower the conductivity, and greatly if their masses differ widely.", "The conductivity is a mean over directions, for the perfect lattice as it is at 0 K, whether or not that survives to this temperature.", "The force constants were fitted to the forces in 78 randomly displaced supercells, with Born charges found by perturbation theory with r²SCAN.", "The strongest bonds set the cubic forces' share, which says little of a loosely held atom.", "The carriers' medians are weighted by the heat that each mode carries, and that of the free path needn't be the product of the other two. These medians follow whichever modes still carry the heat, so more scattering can raise them.", "Branches are counted from the lowest at each wavevector.", "The phonons' mesh has 4,913 wavevectors, and a listed mode's share of the heat is that of all its equivalent wavevectors together. The modes nearest Γ also stand for the longer waves that the mesh misses, so their shares, and those of the lowest frequencies, depend on the mesh.", "The grains' walls are taken to scatter every phonon.", "Wavevectors q are in the reciprocal axes of the conventional cell.", "The values leave out spin–orbit coupling.", "The remaining notes are on the crystal's structure and ground state.", "With spin–orbit coupling a gap in r²SCAN is usually too narrow, so it needn't be nearer the real one than the gap without."], "caution": "The crystal's structure or ground state is in some doubt; see the notes after the results.", "structure": {"cell": {"a": 6.137}, "sites": [["Ti", "4a", 0, 0, 0], ["Ir", "4c", 0.25, 0.25, 0.25], ["Sb", "4b", 0.5, 0.5, 0.5]], "relaxed_in": "r²SCAN", "starting_structure": "a calculated one from the Alexandria database"}, "values": {"conductivity_W_per_m_K": 22, "isotopically_pure_conductivity_W_per_m_K": 22, "conductivity_in_100_nm_grains_W_per_m_K": 11, "frequency_below_which_heat_is_carried_in_100_nm_grains_cm-1": {"50%": 85, "90%": 175}, "percent_of_heat_by_the_lowest_three_branches_in_100_nm_grains": 85, "lattice_thermal_diffusivity_mm2_per_s": 11, "isochoric_heat_capacity_MJ_per_m3_K": 2.01, "heat_carriers": {"median_free_path_nm": 87, "median_speed_km_per_s": 2.5, "median_lifetime_ps": 34, "percent_of_heat_capacity_that_carries_half_the_heat": 2.1}, "frequency_below_which_heat_is_carried_cm-1": {"50%": 68, "90%": 132}, "percent_of_heat_by_frequency_cm-1": {"0 to 20": 10, "20 to 40": 19, "40 to 60": 13, "60 to 80": 22, "80 to 100": 13, "100 to 120": 9, "120 to 140": 5, "140 to 160": 2, "160 to 180": 2, "over 180": 4}, "percent_of_heat_by_branch": {"1": 25, "2": 30, "3": 37, "4": 4, "5": 1, "6": 1, "7 to 9": 3}, "modes_that_carry_the_most_heat": [{"branch": 3, "at": "q = (1/17, 1/17, 1/17)", "equivalent_wavevectors": 8, "frequency_cm-1": 28, "speed_km_per_s": 5.1, "lifetime_ps": 240, "percent_of_heat": 5.8}, {"branch": 1, "at": "q = (1/17, 1/17, 1/17)", "equivalent_wavevectors": 8, "frequency_cm-1": 14, "speed_km_per_s": 2.5, "lifetime_ps": 530, "percent_of_heat": 3.3}, {"branch": 2, "at": "q = (1/17, 1/17, 1/17)", "equivalent_wavevectors": 8, "frequency_cm-1": 14, "speed_km_per_s": 2.5, "lifetime_ps": 530, "percent_of_heat": 3.3}, {"branch": 3, "at": "q = (2/17, 0, 0)", "equivalent_wavevectors": 6, "frequency_cm-1": 32, "speed_km_per_s": 4.9, "lifetime_ps": 190, "percent_of_heat": 3.0}, {"branch": 3, "at": "q = (3/17, 1/17, 1/17)", "equivalent_wavevectors": 24, "frequency_cm-1": 52, "speed_km_per_s": 4.7, "lifetime_ps": 51, "percent_of_heat": 2.3}, {"branch": 3, "at": "q = (4/17, 2/17, 0)", "equivalent_wavevectors": 24, "frequency_cm-1": 69, "speed_km_per_s": 4.4, "lifetime_ps": 59, "percent_of_heat": 2.1}, {"branch": 3, "at": "q = (3/17, 3/17, 1/17)", "equivalent_wavevectors": 24, "frequency_cm-1": 68, "speed_km_per_s": 4.4, "lifetime_ps": 50, "percent_of_heat": 1.8}, {"branch": 1, "at": "q = (3/17, 1/17, 1/17)", "equivalent_wavevectors": 24, "frequency_cm-1": 28, "speed_km_per_s": 2.6, "lifetime_ps": 120, "percent_of_heat": 1.6}], "heat_capacity_weighted_anharmonic_linewidth_percent_of_frequency": 0.44, "cubic_forces_at_classical_thermal_displacements_percent_of_harmonic": 14, "four_phonon_percent_of_heat_carrying_phonons_scattering": 4, "tunnelling_percent_of_conductivity": 0}, "ground_state": {"method": "r²SCAN", "program": "dft", "energy_above_hull_meV_per_atom": 0, "magnetic_order": "none"}, "notes_on_the_results": {"notes": ["The conductivity would be 4% higher without four-phonon scattering, and 3% lower in the relaxation-time approximation.", "Our own correction for the longest sound waves, which phono3py's mesh samples poorly, gives 9% of the conductivity.", "By the fitted force constants, the lowest optical mode at Γ is 192 cm⁻¹, with 60% of its kinetic energy on Sb and 40% on Ir; and the lowest mode of the waves that double the cell, at L, is 88 cm⁻¹, moving the atoms mostly across the wavevector, with 69% of its kinetic energy on Ir and 28% on Sb.", "A separate calculation of its harmonic spectrum, by frozen waves, found no imaginary mode at its own wavevectors.", "The remaining notes are on the crystal's structure and ground state.", "Without spin–orbit coupling, a narrow gap in r²SCAN of a compound of Sb, Te, Hg or Tl can be too wide as well as too narrow."]}, "run_times": {"this_property": ["Drawing of randomly displaced supercells: 1 s on 4 vCPUs (Intel Xeon).", "r²SCAN single point, 76 runs: from 18 s (18 atoms, 18 k-points) to 40 s (24 atoms, 24 k-points) on 4 vCPUs, summing to 35 min.", "r²SCAN single point, 6 runs (30 atoms): from 15 s (18 k-points) to 26 s (36 k-points) on 16 vCPUs (AMD EPYC), summing to 1.9 min.", "r²SCAN DFPT permittivity and Born charges with their ground state (3 atoms, 6×6×6 k-mesh, further k-points of its own for the field's response): 8 s on 4 vCPUs (AMD EPYC).", "phono3py and FourPhonon, phonon Boltzmann transport with three-phonon scattering and randomly sampled four-phonon processes, after a fit of force constants to given forces (3 atoms, 4,913 three-phonon q-points): 78 s on 16 vCPUs (Intel Xeon).", "Together these used 3.2 vCPU-hours."]}}